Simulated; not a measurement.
{"fragment": "Rh", "formula": "Rh", "covered_by": "Cl*, 12 in the cell, or 7.6 a nm²", "face": "MnP-type RhSi(011)", "about": "Part of a network of reactions for the thermal atomic layer deposition of RhSi on itself. The slab was cut from the crystal at rev-vdW-DF2's lattice (a = 5.570, b = 3.107, c = 6.393 Å), and is 7.0 Å thick, with its lowest 50% of atoms held and Si outermost. In rev-vdW-DF2 it had the lowest surface energy of 38 endings of 9 low-index faces that aren't polar, each in its smallest cell, at chemical potentials midway between those of the film's equilibria with its two neighbouring solids. In rev-vdW-DF2's tests of this slab with Cl, CO and an adatom, a finer k-mesh than the energies' moved an energy of adsorption by up to 0.02 eV (1.2%), and more held layers by 0.05 eV (3.8%), where the percentages are of those energies' mean size. The film is taken to be this form of the crystal, though it may grow in another, or be amorphous.", "method": "Plane-wave PAW DFT in our DFT code. rev-vdW-DF2 made the structures and vibrations, from starts that learned potentials proposed, and r²SCAN+rVV10, optB88-vdW and RPBE are single points on those structures. optB88-vdW is close kin to rev-vdW-DF2, so their agreement shows little. RPBE has no dispersion, so it binds large fragments too weakly, to the slab and to each other. A star marks what is adsorbed. Energies are electronic, with no zero-point energy unless they say so. PET-MAD ran with D3 dispersion. The slab is Rh48Si48, with its lowest 48 atoms held, in a cell of 1.58 nm² by 22.5 Å, with a dipole correction. Its k-mesh is 2×2 shifted for structures and 2×2 shifted for energies, which are extrapolated from a Gaussian smearing of 0.2 eV. Each energy had a search for lower electronic states. rev-vdW-DF2's also tested for a magnet, and the other methods have spin only where it found one. In a bond or a structure the slab's atoms are marked (s) and the layer's (l), and z is from the slab's highest atom under the layer alone. Atoms count as bonded within 1.22 times the sum of their covalent radii plus 0.1 Å, and hollows of different stacking aren't told apart. Wavenumbers are with the slab held still, so by the reduced mass the stretch of a bond to one of its atoms is too low, by up to about half where that atom is much the lighter. The layer is held still too, so the stretch of a heavy atom's bond to one of its light atoms can be several times too low. The layer's copies are spectators, and whatever the equation names is added to them. Every structure has that same count, which stay whole on the slab but are arranged anew, and its energy is taken against the layer alone, as its own search arranged it, which needn't be the lowest way. What is added can squeeze the spectators into the rest of a small cell, which can cost more than on a wide face at this coverage. Only a metal atom that is added, bare or in a complex, may bond to spectators, and not if one of its ligands is their like. Any other bond to one counts as another species, and so as another step. Whether such a layer would form, or last at a process's temperature, isn't tested here.", "the_layer_alone_in_rev-vdW-DF2": {"copies_by_their_bonds": {"Cl to 1 Si": 8, "Cl to 2 Rh": 4}}, "known_errors": ["Against 9 binding energies of H, O and small molecules on Ru, Rh and Ir, derived from measurements, the mean absolute error was 0.33 eV (29% of the mean size) in rev-vdW-DF2, 0.49 (43%) in r²SCAN+rVV10, 0.33 (29%) in optB88-vdW and 0.29 (25%) in RPBE. In rev-vdW-DF2, all of them were too strong. RPBE's error is mostly that of NH₃ and two alkanes, which it binds too weakly or not at all. In rev-vdW-DF2, 7 differences between them of over 0.2 eV (0.61 on average) were 25% off, and 100% had the right sign. So rev-vdW-DF2 missed our pass mark (0.2 eV and 25%, with differences under 50% off and 85% right in sign). Trends between faces are barely tested. No measured case had a halogen, a precursor or a large ligand, or was on Mo or a compound.", "That check is of clean faces. Among spectators only two values were checked, water's binding among O on Ru and CO's barrier to burning among O on Rh (with 0.44 of a layer, against the measured 0.5), and the mean absolute error was 0.18 eV (20% of the mean size) in rev-vdW-DF2, 0.33 (37%) in r²SCAN+rVV10, 0.18 (21%) in optB88-vdW and 0.27 (30%) in RPBE. These are too few for a pass.", "A lower arrangement may exist. A fragment that is no step's reactant has seldom had such a start.", "Of 161 random states and tops on covered faces, a search twice as long from another seed found one lower by over 0.1 eV for 29 (18%), by 1.12 eV at most, and only a higher one for 25. It found one for 1 of the 2 that had none.", "In 14 random cases with no spin in the narrower cells, VASP's r²SCAN+rVV10 gave the saddles' heights over their two ends within 0.008 eV of this program's on average (1.0% of their mean size), and 0.04 eV at worst."], "search": "The learned potential PET-MAD relaxed 64 starts, and then 32 changes to the lowest. Some were set aside, as a spectator rose out of contact with the slab (5 starts). Another learned potential relaxed the lowest again. DFT relaxed 4 of the proposed structures.", "reaction": "Rh(solid) → Rh*", "its_energy_eV": {"covered": {"rev-vdW-DF2": 0.23, "r²SCAN+rVV10": 0.22, "optB88-vdW": 0.15, "RPBE": 0.08, "range": "0.15 eV, 88% of their mean size (0.08 eV without RPBE)", "signs": "agree"}, "clean": {"rev-vdW-DF2": 0.7, "r²SCAN+rVV10": 0.77, "optB88-vdW": 0.65, "RPBE": 0.54}}, "rise_from_the_clean_face_eV": {"rev-vdW-DF2": -0.47, "r²SCAN+rVV10": -0.54, "optB88-vdW": -0.5, "RPBE": -0.45, "range": "0.09 eV, 18% of their mean size (0.07 eV without RPBE)", "signs": "agree"}, "in_rev-vdW-DF2": {"bonded": "Rh to 4 Rh and 2 Si; Rh to a spectator's Cl (×2)", "bonded_on_the_clean_face": "Rh to 4 Rh and 2 Si", "bonds_to_the_slab_Å": {"Rh1–Si(s)": [2.26, 2.31], "Rh1–Rh(s)": [2.64, 2.81, 2.84, 3.01]}, "bader_charge_e": -0.33, "work_function_eV": {"the_layer_alone": 6.03, "with_it": 6.04}, "wavenumbers_cm-1": "170 185 233", "to_the_nearest_spectators_Å": ["Rh1–Cl(l) 2.29", "Rh1–Cl(l) 2.34", "Rh1–Cl(l) 3.50"], "structure_Å": "Rh1 0.00 0.00 0.57; Si(s) 0.25 -0.12 -1.73; Rh(s) 0.41 2.26 -1.04; Rh(s) 0.98 -2.34 -1.04; Rh(s) -1.77 -1.41 -0.80; Rh(s) 2.55 0.29 -0.65; Si(s) -1.87 1.24 0.29; Cl(l) 1.78 0.81 1.76; Cl(l) -1.02 -1.86 1.54; Cl(l) -2.55 1.77 2.19"}, "notes_on_the_results": {"doubts": ["Rh*, with the layer, moves an atom of the slab by about 0.77 Å, so it doesn't simply lie on the face as that was cut."]}, "run_times": ["a search for a fragment's layers with the learned potential PET-MAD (116 atoms): 2,883 s on 16 vCPUs (AMD EPYC).", "anneals by molecular dynamics, and relaxations with a learned potential, and not DFT (108 atoms): 26 s on one shared H100.", "relaxations with a learned potential, and not DFT, 2 runs (108 to 109 atoms): 1 to 2 s each on one shared H100.", "rev-vdW-DF2 relaxation of a slab in our DFT code, 9 runs (108 to 109 atoms): 94 to 199 s each on 16 vCPUs (AMD EPYC, Intel Xeon).", "rev-vdW-DF2 single point on a slab in our DFT code, with a search for lower electronic states, 3 runs (108 to 109 atoms): 33 to 528 s each on 16 vCPUs (AMD EPYC, Intel Xeon).", "a search for a fragment's poses with the learned potential PET-MAD (97 atoms): 78 s on 16 vCPUs (AMD EPYC).", "a search for a fragment's poses among spectators with the learned potential PET-MAD (109 atoms): 550 s on 16 vCPUs (Intel Xeon).", "r²SCAN+rVV10 single point on a slab in our DFT code, with a search for lower electronic states, 2 runs (108 to 109 atoms): 141 to 281 s each on 16 vCPUs (AMD EPYC, Intel Xeon).", "optB88-vdW single point on a slab in our DFT code, with a search for lower electronic states, 2 runs (108 to 109 atoms): 32 to 39 s each on 16 vCPUs (AMD EPYC).", "RPBE single point on a slab in our DFT code, with a search for lower electronic states, 2 runs (108 to 109 atoms): 23 to 36 s each on 16 vCPUs (AMD EPYC).", "rev-vdW-DF2 force constants of an adsorbate by finite differences in our DFT code (109 atoms): 271 s on 16 vCPUs (Intel Xeon)."]}